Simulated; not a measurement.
{"series": "added Br (3/4 for each (1×1) cell), on bare (100) faces of the class: group IV", "what_changes": "the material, and with it the slab's cell and thickness", "about": "These values are gathered from the members' own records, and the series may have further members that aren't given here. A pair of members is compared in the methods that have both. The methods disagree on it if two put it in opposite orders, each by more than any stated margin, and it's otherwise too close to tell if one is within that margin. Signs are counted likewise. A percentage is null where the mean size is within the margin. Agreement between methods doesn't show that they're right.", "quantities": [{"quantity": "the mean energy of 1/2 Br₂(g) → Br(surface), in eV", "methods_and_checks": ["r²SCAN+rVV10, on the lowest structures that a search on learned potentials and DFT's relaxations found. A mean or a change counts from the starting surface. RPBE, rev-vdW-DF2 and HSE06 are single points on the r²SCAN+rVV10 structures and lattice, and of those only rev-vdW-DF2 has dispersion. The cell keeps the untreated lattice, so a modified layer can be strained. Energies have no zero-point, thermal or spin–orbit terms, and none is a barrier. Against measurements, r²SCAN+rVV10 overbound atoms on metals by a mean 12% of their bonds (28% for halogens), where RPBE erred by 5%, and its shifts of levels were off by 38%. Both missed our marks. No binding energy was checked on a semiconductor."], "members": [{"member": "bare Ge(100), with buckled dimers (p(2×2)), at 4.7 per nm²", "note": "The added atoms lie on the surface, and break none of its back bonds.", "r²SCAN+rVV10": -2.0, "RPBE": -1.48, "rev-vdW-DF2": -1.74, "HSE06": -1.8}, {"member": "bare Si(100), with buckled dimers (p(2×2)), at 5.1 per nm²", "note": "The added atoms lie on the surface, and break none of its back bonds.", "r²SCAN+rVV10": -2.47, "RPBE": -1.95, "rev-vdW-DF2": -2.25, "HSE06": -2.27}, {"member": "bare Si₀.₅Ge₀.₅(100), with buckled dimers (p(2×2)), at 4.9 per nm²", "note": "The added atoms lie on the surface, and break none of its back bonds.", "r²SCAN+rVV10": -2.21, "RPBE": -1.69, "rev-vdW-DF2": -1.97, "HSE06": -2.01}], "agreement": {"margin": 0.03, "all methods": {"on_each_member's_sign": {"agree": 3, "disagree": 0}, "on_each_pair's_order": {"agree": 3, "disagree": 0}}, "RPBE against r²SCAN+rVV10": {"on_each_member's_sign": {"agree": 3, "disagree": 0}, "on_each_pair's_order": {"agree": 3, "disagree": 0}, "mean_difference": 0.52, "mean_absolute_difference_as_percent_of_the_mean_size": 23.4, "mean_absolute_difference_in_changes_between_members_as_percent_of_their_mean_size": 0.0}, "rev-vdW-DF2 against r²SCAN+rVV10": {"on_each_member's_sign": {"agree": 3, "disagree": 0}, "on_each_pair's_order": {"agree": 3, "disagree": 0}, "mean_difference": 0.24, "mean_absolute_difference_as_percent_of_the_mean_size": 10.8, "mean_absolute_difference_in_changes_between_members_as_percent_of_their_mean_size": 8.5}, "HSE06 against r²SCAN+rVV10": {"on_each_member's_sign": {"agree": 3, "disagree": 0}, "on_each_pair's_order": {"agree": 3, "disagree": 0}, "mean_difference": 0.2, "mean_absolute_difference_as_percent_of_the_mean_size": 9.0, "mean_absolute_difference_in_changes_between_members_as_percent_of_their_mean_size": 0.0}}}, {"quantity": "the rise of the vacuum level over the slab's inside, in eV", "methods_and_checks": ["r²SCAN+rVV10, on the lowest structures that a search on learned potentials and DFT's relaxations found. A mean or a change counts from the starting surface. RPBE, rev-vdW-DF2 and HSE06 are single points on the r²SCAN+rVV10 structures and lattice, and of those only rev-vdW-DF2 has dispersion. The cell keeps the untreated lattice, so a modified layer can be strained. Energies have no zero-point, thermal or spin–orbit terms, and none is a barrier. Against measurements, r²SCAN+rVV10 overbound atoms on metals by a mean 12% of their bonds (28% for halogens), where RPBE erred by 5%, and its shifts of levels were off by 38%. Both missed our marks. No binding energy was checked on a semiconductor."], "members": [{"member": "bare Ge(100), with buckled dimers (p(2×2)), at 4.7 per nm²", "r²SCAN+rVV10": 0.94, "RPBE": 0.95, "rev-vdW-DF2": 0.96, "HSE06": 1.04}, {"member": "bare Si(100), with buckled dimers (p(2×2)), at 5.1 per nm²", "r²SCAN+rVV10": 0.4, "RPBE": 0.38, "rev-vdW-DF2": 0.41, "HSE06": 0.47}, {"member": "bare Si₀.₅Ge₀.₅(100), with buckled dimers (p(2×2)), at 4.9 per nm²", "r²SCAN+rVV10": 0.67, "RPBE": 0.69, "rev-vdW-DF2": 0.7, "HSE06": 0.76}], "agreement": {"margin": 0.03, "all methods": {"on_each_member's_sign": {"agree": 3, "disagree": 0}, "on_each_pair's_order": {"agree": 3, "disagree": 0}}, "RPBE against r²SCAN+rVV10": {"on_each_member's_sign": {"agree": 3, "disagree": 0}, "on_each_pair's_order": {"agree": 3, "disagree": 0}, "mean_difference": 0.00333, "mean_absolute_difference_as_percent_of_the_mean_size": 2.5, "mean_absolute_difference_in_changes_between_members_as_percent_of_their_mean_size": 7.4}, "rev-vdW-DF2 against r²SCAN+rVV10": {"on_each_member's_sign": {"agree": 3, "disagree": 0}, "on_each_pair's_order": {"agree": 3, "disagree": 0}, "mean_difference": 0.02, "mean_absolute_difference_as_percent_of_the_mean_size": 3.0, "mean_absolute_difference_in_changes_between_members_as_percent_of_their_mean_size": 3.7}, "HSE06 against r²SCAN+rVV10": {"on_each_member's_sign": {"agree": 3, "disagree": 0}, "on_each_pair's_order": {"agree": 3, "disagree": 0}, "mean_difference": 0.0867, "mean_absolute_difference_as_percent_of_the_mean_size": 12.9, "mean_absolute_difference_in_changes_between_members_as_percent_of_their_mean_size": 5.6}}}]}